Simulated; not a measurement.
{"formula": "Ba5Bi5O13", "space_group": "C2", "property": "relaxed structure and formation energy", "method": {"name": "r²SCAN", "program": "dft", "known_error": "On oxides and halides in our tests, it missed measured formation enthalpies by 0.07 eV per atom and volumes by 1% on average. Its competing phases and elements may have used any of our builds. Put on one zero, their energies agreed within 0.13 meV per atom in nine of ten, but about one magnetic run in fifty ended in another state."}, "notes": ["DFT took every step of the relaxation. No distortion of lower symmetry was looked for, except any that an order of spins or orbitals brings, so the crystal may be unstable against one.", "The values with spin–orbit coupling rest on a further run, with no atom moved. All the others leave it out. In our tests on four compounds of Pb, formation energies lay 0.12 eV per atom below measured enthalpies on average without the coupling, and 0.03 below with it.", "The hull is built from a list of measured and predicted phases of these elements, in the same method. Most of those were relaxed by a learned potential and then loosely by DFT, which in a few left the potential's cell as it was.", "Without spin–orbit coupling, which lowers free atoms of Tl, Pb, Bi and Po, the cohesive energy is too high.", "A label such as Ba1 counts that element's sites, in the structure's order.", "The formation energy is relative to bcc Ba, rhombohedral Bi and O₂ molecules."], "caution": "Some of these results are doubtful; see the notes after them.", "values": {"formation_energy_eV_per_atom": -2.013, "energy_above_hull_meV_per_atom": 57, "cohesive_energy_eV_per_atom": 4.56, "band_gap_eV": 0.64, "gap_is_direct": true, "least_direct_gap_eV": 0.64, "density_g_per_cm3": 7.66, "volume_Å3_per_atom": 18.29, "magnetic_order": "none", "formation_energy_with_spin_orbit_eV_per_atom": -1.925, "band_gap_with_spin_orbit_eV": 0.63, "least_direct_gap_with_spin_orbit_eV": 0.63, "dimensions_of_bonding": 3, "is_polar": true, "nearest_neighbours_Å": {"Bi–O": 2.04, "Ba–O": 2.64}, "neighbours": {"Ba1": "10 O (5 at 2.66 to 2.80 and 5 at 3.25 to 3.71 Å)", "Ba2 and Ba3": "8 O at 2.64 to 3.37 Å [more O from 3.61 Å]", "Ba4 and Ba5": "9 O at 2.66 to 3.46 Å [more O from 3.50 Å]", "Bi1": "6 O (2 at 2.09, 2 at 2.10 and 2 at 2.22 Å) [BiO₆ octahedron, angles 84 to 97°]", "Bi2": "6 O (2 at 2.19, 2 at 2.34 and 2 at 2.51 Å)", "Bi3, Bi4 and Bi5": "5 O (4 at 2.09 to 2.34 and 1 at 2.64 to 2.74 Å)", "Bi6": "5 O at 2.04 to 2.47 Å [BiO₅ square pyramid]", "O1 and O10": "2 Bi at 2.09 to 2.22 Å (150 to 151° apart) and 2 Ba at 2.68 to 2.96 Å", "O2, O5 and O12": "2 Bi at 2.10 to 2.34 Å (152 to 158° apart) and 3 Ba (2 at 2.64 to 2.93 and 1 at 3.29 to 3.31 Å)", "O3 and O7": "2 Bi (1 at 2.04 to 2.12 and 1 at 2.47 to 2.51 Å) and 3 Ba (2 at 2.68 to 2.82 and 1 at 3.26 to 3.34 Å)", "O4": "2 Bi at 2.09 and 2.64 Å and 4 Ba (2 at 2.74 to 2.79 and 2 at 3.25 to 3.40 Å)", "O6": "2 Bi at 2.19 and 2.38 Å (159° apart) and 3 Ba (1 at 2.75, 1 at 2.88 and 1 at 2.92 Å)", "O8": "2 Bi at 2.09 and 2.74 Å and 3 Ba (1 at 2.66, 1 at 2.96 and 1 at 3.12 Å)", "O9": "2 Bi at 2.19 and 2.34 Å (163° apart) and 4 Ba (3 at 2.76 to 3.00 and 1 at 3.37 Å)", "O11": "2 Bi at 2.20 and 2.32 Å (158° apart) and 4 Ba (2 at 2.73 to 2.80 and 2 at 3.39 to 3.62 Å)", "O13": "2 Bi at 2.12 and 2.66 Å and 4 Ba at 2.71 to 3.36 Å"}, "shortest_distances_of_other_pairs_Å": {"Ba–Bi": 3.55, "Ba–Ba": 3.94, "Bi–Bi": 3.95}, "lowest_mixture_of_other_formulas": [{"formula": "Ba2Bi2O5", "space_group": "P2_1/c", "share_of_atoms": 0.783, "formation_energy_eV_per_atom": -2.091, "structure_is_from": "the Materials Project"}, {"formula": "BaBiO3", "space_group": "C2/m", "share_of_atoms": 0.217, "formation_energy_eV_per_atom": -1.995, "structure_is_from": "the Materials Project"}], "energy_above_that_mixture_meV_per_atom": 57}, "structure": {"cell": {"a": 11.173, "b": 5.968, "c": 25.743, "beta": 101.4}, "sites": [["Ba", "4c", 0.0409, 0.0575, 0.1513], ["Ba", "4c", 0.0745, 0.4607, 0.649], ["Ba", "4c", 0.148, 0.9033, 0.4594], ["Ba", "4c", 0.1572, 0.6026, 0.954], ["Ba", "4c", 0.2214, 0.5, 0.2501], ["Bi", "2a", 0, 0.1009, 0], ["Bi", "2b", 0, 0.4258, 0.5], ["Bi", "4c", 0.0746, 0.9826, 0.3012], ["Bi", "4c", 0.1177, 0.5221, 0.8006], ["Bi", "4c", 0.1906, 0.5795, 0.1029], ["Bi", "4c", 0.2265, 0.9309, 0.6059], ["O", "4c", -0.0001, 0.7844, 0.2344], ["O", "4c", 0.0137, 0.2747, 0.2442], ["O", "4c", 0.0883, 1.0002, 0.6683], ["O", "4c", 0.0295, 0.5971, 0.1326], ["O", "4c", 0.1224, 0.8679, 0.0427], ["O", "4c", 0.0773, 0.7048, 0.551], ["O", "4c", 0.1483, 0.2106, 0.5679], ["O", "4c", 0.1074, 0.1165, 0.9423], ["O", "4c", 0.1608, 0.4023, 0.4544], ["O", "4c", 0.1262, 0.3662, 0.039], ["O", "4c", 0.2483, 0.7941, 0.8442], ["O", "4c", 0.1339, 0.6541, 0.3439], ["O", "4c", 0.2302, 0.5102, 0.7432]], "relaxed_in": "r²SCAN", "before_relaxation": {"source": "a calculated one from the Materials Project", "space_group": "C2", "cell": {"a": 11.126, "b": 6.21, "c": 25.615, "beta": 100.7}, "sites": [["Ba", "4c", 0.043, 0, 0.1519], ["Ba", "4c", 0.0678, 0.4281, 0.6471], ["Ba", "4c", 0.1402, 0.8912, 0.4543], ["Ba", "4c", 0.1509, 0.5767, 0.9531], ["Ba", "4c", 0.2384, 0.4648, 0.2486], ["Bi", "2a", 0, 0.0781, 0], ["Bi", "2b", 0, 0.3994, 0.5], ["Bi", "4c", 0.0967, 0.9749, 0.3041], ["Bi", "4c", 0.1011, 0.5037, 0.7996], ["Bi", "4c", 0.2077, 0.5542, 0.1026], ["Bi", "4c", 0.2145, 0.9173, 0.6033], ["O", "4c", 0.0044, 0.7692, 0.2418], ["O", "4c", 0.0189, 0.2908, 0.2599], ["O", "4c", 0.0538, 0.9519, 0.6505], ["O", "4c", 0.0552, 0.5246, 0.1487], ["O", "4c", 0.1102, 0.834, 0.0521], ["O", "4c", 0.1136, 0.6496, 0.5508], ["O", "4c", 0.1218, 0.1216, 0.5431], ["O", "4c", 0.1229, 0.096, 0.9388], ["O", "4c", 0.1228, 0.3884, 0.4372], ["O", "4c", 0.1352, 0.3402, 0.0405], ["O", "4c", 0.1911, 0.7922, 0.8476], ["O", "4c", 0.2113, 0.7282, 0.3543], ["O", "4c", 0.2429, 0.5238, 0.7478]]}}, "notes_on_the_results": {"notes": ["With a gap as narrow as this crystal's, r²SCAN can put the wrong valley lowest, as it does in Ge.", "The crystal's relaxation moved far from the starting structure.", "Through its 8 to 10 O, each Ba shares faces with 1 to 4 Ba and 1 to 4 Bi, edges with 1 to 4 Ba and 2 to 6 Bi, and corners with 7 to 9 Ba and 0 to 3 Bi. Through their 6 O, Bi1 and Bi2 each share faces with 4 Ba, edges with 4 Ba, and corners with 6 Bi (Bi–O–Bi 151 to 163°). Through their 5 O, Bi3 and Bi6 each share faces with 2 Ba, edges with 4 Ba, and corners with 2 Ba and 5 Bi (Bi–O–Bi 150 to 163°). Through their 5 O, Bi4 and Bi5 each share faces with 3 Ba, edges with 4 Ba, and corners with 1 Ba and 5 Bi (Bi–O–Bi 150 to 162°).", "Started from a learned potential's guess instead, DFT ends with 39 of the 46 atoms over 0.15 Å from the places that are given, by up to 1.04 Å for O, in a cell that is strained by up to 2%. That is 159 meV higher for all 46 atoms together.", "Another structure of this formula, one from the Materials Project in space group C2 too, lies 1 meV per atom above the crystal, which counts as a tie, and has nearly the same volume.", "No moments survive from a start with parallel spins.", "The band gap is direct, at the zone-boundary point k = (0, 0, 0.5). Here k is in the reciprocal axes of the conventional cell.", "Spin–orbit coupling changes the gap by at most a third, and on average narrows the direct gaps by under a third of the least one, so the bands are taken not to be inverted by it. Its band edges weren't searched for again with spin–orbit coupling, so its gap with that may be too wide.", "At its size, the gap in r²SCAN is typically 20 to 40% too narrow, by our tests, and can be under half the real one."]}, "run_times": {"relaxation_and_ground_state": ["The learned potential PET-MAD, first guess at the structure, which DFT may not use (46 atoms): 17 s on 4 vCPUs (Intel Xeon).", "r²SCAN single point, 4 runs (46 atoms): from 17 s (25 k-points) to 45 s (15 k-points, spin-polarised) on 16 vCPUs (AMD EPYC), summing to 2.2 min.", "r²SCAN single point (46 atoms, 60 k-points): 4 s on one H100 GPU.", "r²SCAN relaxation (46 atoms, 25 k-points, 9 steps): 5.9 min on 4 vCPUs (Intel Xeon Platinum 8488C).", "r²SCAN relaxation, 3 runs (46 atoms, 25 k-points): from 2.4 min to 2.7 min (both of those: spin-polarised, 13 steps) on 16 vCPUs (AMD EPYC), summing to 7.8 min.", "r²SCAN single point with band energies, 2 runs (46 atoms, 36 k-points): 27 s (bands at 17 k-points) and 95 s (bands at 78 k-points) on 16 vCPUs (AMD EPYC).", "r²SCAN+SOC single point with band energies (46 atoms, 25 k-points, bands at 10 k-points): 1.9 min on 16 vCPUs (AMD EPYC).", "Together these used 4.1 vCPU-hours and 4 s of an H100."]}}